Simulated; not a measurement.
{"formula": "Bi17W3O33", "space_group": "P1", "property": "magnetic ground state among collinear orders", "method": {"name": "r²SCAN+U (U = 3 eV on W)", "program": "dft", "known_error": "On oxides and halides with a U in our tests, it told rightly whether a magnet has a net moment or is an antiferromagnet in 158 of 184, missed measured ordered moments by 0.3 μB on average, and gave an order to 10 of 11 that really have none. Its competing phases and elements may have used any of our builds. Put on one zero, their energies agreed within 0.13 meV per atom in nine of ten, but about one magnetic run in fifty ended in another state."}, "notes": ["The moments are spins alone, and a site's is that within a sphere whose radius is about 0.4 of its atom's shortest bond. That holds only a third to three quarters of a 4d or 5d ion's spin.", "A label such as W2 counts that element's sites, in the structure's order.", "The values with spin–orbit coupling rest on a further run, with no atom moved and the spins started along c. All the others leave it out.", "The gap in r²SCAN+U may be too narrow, but a U on Mo or W can also open a gap in a crystal that is really a metal.", "The magnetic orders were compared without spin–orbit coupling, which is strong on W, and can change which is lowest.", "A U can give moments to a compound with one d electron that really has none, as it does the metal SrVO₃, and VO₂, whose ions really pair."], "caution": "Some of these results are doubtful; see the notes after them.", "structure": {"cell": {"a": 10.25, "b": 10.488, "c": 10.28, "alpha": 108.45, "beta": 101.93, "gamma": 116.67}, "sites": [["Bi", "1a", 0, 0, 0], ["Bi", "1a", 0.0059, 0.3335, 0.9227], ["Bi", "1a", 0.0441, 0.7053, 0.8195], ["Bi", "1a", 0.1975, 0.3825, 0.6352], ["Bi", "1a", 0.2424, 0.7529, 0.5219], ["Bi", "1a", 0.312, 0.1063, 0.4223], ["Bi", "1a", 0.3277, 0.447, 0.328], ["Bi", "1a", 0.4271, 0.1508, 0.1236], ["Bi", "1a", 0.4942, 0.5274, 0.0449], ["Bi", "1a", 0.5431, 0.8505, 0.9191], ["Bi", "1a", 0.586, 0.1985, 0.8096], ["Bi", "1a", 0.6149, 0.5613, 0.705], ["Bi", "1a", 0.6901, 0.9189, 0.6334], ["Bi", "1a", 0.7297, 0.2649, 0.5251], ["Bi", "1a", 0.7598, 0.5897, 0.4041], ["Bi", "1a", 0.8267, 0.9567, 0.2839], ["Bi", "1a", 0.9022, 0.6382, 0.1134], ["W", "1a", 0.1243, 0.0668, 0.7073], ["W", "1a", 0.4237, 0.818, 0.2377], ["W", "1a", 0.9085, 0.296, 0.2127], ["O", "1a", -0.0429, 0.8524, 0.6022], ["O", "1a", 0.0677, 0.2859, 0.1164], ["O", "1a", 0.0315, 0.5172, 0.3039], ["O", "1a", 0.2378, 0.3052, 0.8091], ["O", "1a", 0.2343, 0.1188, 0.1895], ["O", "1a", 0.205, 0.0809, 0.8945], ["O", "1a", 0.2762, 0.0528, 0.6518], ["O", "1a", 0.3259, 0.8547, 0.3835], ["O", "1a", 0.3147, 0.8466, 0.1041], ["O", "1a", 0.3695, 0.6131, 0.2226], ["O", "1a", 0.3537, 0.3505, 0.5362], ["O", "1a", 0.3326, 0.6118, 0.5219], ["O", "1a", 0.4519, 0.5916, 0.8204], ["O", "1a", 0.5041, 0.9413, 0.7054], ["O", "1a", 0.5126, 0.3971, 0.1967], ["O", "1a", 0.5094, 0.1963, 0.3561], ["O", "1a", 0.5513, 0.2447, 0.6172], ["O", "1a", 0.5574, 0.7906, 0.1154], ["O", "1a", 0.6303, 0.9852, 0.3914], ["O", "1a", 0.6017, 0.6072, 0.5005], ["O", "1a", 0.663, 0.4947, 0.9574], ["O", "1a", 0.6904, 0.8259, 0.7992], ["O", "1a", 0.7321, 0.711, 0.2704], ["O", "1a", 0.7354, 0.2729, 0.2468], ["O", "1a", 0.788, 0.0449, 0.094], ["O", "1a", 0.7666, 0.1956, 0.7259], ["O", "1a", 0.8178, 0.5297, 0.6212], ["O", "1a", 0.8245, 0.2929, 0.0134], ["O", "1a", 1.0502, 1.1084, 0.54], ["O", "1a", 0.9179, 0.8524, 0.1248], ["O", "1a", 0.9476, 0.0887, 0.7885], ["O", "1a", 1.0163, 0.2751, 0.3618], ["O", "1a", 0.9589, 0.5639, 0.9295]], "relaxed_in": "r²SCAN+U (U = 3 eV on W)", "starting_structure": "a calculated one from the Materials Project"}, "values": {"magnetic_order": "ferromagnetic", "kind_of_order_is_decided_in_this_method": false, "net_moment_μB_per_formula_unit": 1.0, "magnetisation_T": 0.014, "site_moments_μB": {"W2": 0.35, "O9": -0.04}, "with_spin_orbit": {"sizes_of_spin_moments_μB": {"W": {"from": 0.0, "to": 0.33}}, "net_spin_moment_μB_per_formula_unit": 0.96}, "without_it_on_the_same_k_points": {"sizes_of_spin_moments_μB": {"W": {"from": 0.0, "to": 0.35}}, "net_spin_moment_μB_per_formula_unit": 1.0}, "list_of_orders": [{"order": "spins opposed in all of the W2–W2 pairs at 10.25 Å, none at 10.28 Å and none at 10.49 Å", "energy_meV_per_magnetic_atom": -0.1}, {"order": "spins opposed in all of the W2–W2 pairs at 10.25 Å, all at 10.28 Å and all at 10.49 Å", "energy_meV_per_magnetic_atom": 0.0}, {"order": "spins opposed in none of the W2–W2 pairs at 10.25 Å, none at 10.28 Å and all at 10.49 Å", "energy_meV_per_magnetic_atom": 0.0}, {"order": "spins opposed in none of the W2–W2 pairs at 10.25 Å, all at 10.28 Å and all at 10.49 Å", "energy_meV_per_magnetic_atom": 0.0}, {"order": "parallel spins", "energy_meV_per_magnetic_atom": 0}]}, "ground_state": {"method": "r²SCAN+U", "program": "dft", "energy_above_hull_meV_per_atom": 53}, "notes_on_the_results": {"notes": ["By their coarse meshes of k-points, the list's energies can be several meV off.", "The crystal's relaxation moved far from the starting structure.", "The magnetic order is undecided, since the lowest states are too close to rank with confidence. One of them has opposed spins and no net moment, and the values are for another. The spins lie 10.2 Å or more apart and hardly couple, so they would be paramagnetic at all but the lowest temperatures.", "This is the lowest state found from nine collinear starts. The list's distances and energies, per magnetic atom, are from rougher runs with fewer k-points, on the structure relaxed from parallel spins. With the full k-points, and relaxed only where that promised a gain, the best other state lies within 0.1 meV per magnetic atom of it. The list leaves out further states, from 0.0 up. The atoms that count as magnetic here are 1/3 of the W.", "The electrons with a U may settle in several states, and this is the lowest that a search found in this cell.", "The ground state's band edges weren't searched for again with spin–orbit coupling, so its gap with that may be too wide."]}}